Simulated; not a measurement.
{"formula": "BaSb2F12", "space_group": "P-1", "property": "lattice thermal conductivity", "of": {"temperature_K": 600}, "method": {"name": "the phonons' Boltzmann equation with three-phonon, four-phonon and isotope scattering, and wave-like tunnelling between branches, on forces from r²SCAN+rVV10", "program": "The DFT code, phono3py 4.13 and FourPhonon 1.3, with our own scripts for the force constants", "known_error": "In our tests near 300 K, some in PBEsol, crystals that were too anharmonic for this method or had imaginary modes came out at 0.3 to 4 times the measured value."}, "notes": ["The crystal is taken as perfectly ordered, and any mixing of its elements on one kind of site, as in a solid solution, would usually lower the conductivity, and greatly if their masses differ widely.", "An element's sites are numbered in the order in which the structure lists them.", "Wavevectors q are in the reciprocal axes of the conventional cell.", "The values leave out spin–orbit coupling.", "The remaining notes are on the crystal's structure and ground state.", "The gap of a halide in r²SCAN+rVV10 is typically 25 to 35% too narrow, by our tests."], "caution": "Some of these results are doubtful; see the notes after them.", "structure": {"cell": {"a": 4.916, "b": 4.924, "c": 8.864, "alpha": 101.96, "beta": 91.98, "gamma": 96.94}, "sites": [["Ba", "1a", 0, 0, 0], ["Sb", "2i", 0.4023, 0.3105, 0.7181], ["F", "2i", 0.1253, 0.4637, 0.8501], ["F", "2i", 0.1724, 0.9657, 0.7027], ["F", "2i", 0.2405, 0.4017, 0.547], ["F", "2i", 0.3116, 0.8524, 0.3812], ["F", "2i", 0.3781, 0.336, 0.2176], ["F", "2i", 0.4593, 0.7797, 0.092]], "relaxed_in": "r²SCAN+rVV10", "starting_structure": "a calculated one from the Materials Project"}, "values": {"conductivity_W_per_m_K": null}, "ground_state": {"method": "r²SCAN+rVV10", "program": "dft", "energy_above_hull_meV_per_atom": 0, "magnetic_order": "none"}, "notes_on_the_results": {"notes": ["The conductivity isn't settled, since at 600 K the calculated widths of its phonons are on average 9.1% of their frequencies, and we trust this perturbation theory only up to 8%. Without four-phonon scattering, whose calculated rates are unsure once they are so high, the mean width would be 4.7%. The fitted force constants give no imaginary phonon.", "Much of the heat would pass by tunnelling between modes, which this method overestimates in a crystal of weakly bound layers, chains or molecules. The solution itself came to 0.70 W/(m K), as a mean over directions. That and the figures below may be far off, and count as no values. In our tests, crystals that were too anharmonic mostly came out at 0.4 to 0.9 times their measured conductivities, but CuI at 4 times. The force constants were fitted to the forces in 142 randomly displaced supercells, with Born charges found by perturbation theory with r²SCAN.", "By direction, the solution came to 0.75 W/(m K) along a, 0.73 along b and 0.63 along c, and its principal values are 0.61, 0.72 and 0.76. The lowest lies 10° from the normal to a and b. The lowest isn't settled, since much of it is tunnelling between modes, which this method overestimates across weakly bound layers or chains.", "The heat capacity is 2.82 MJ/(m³ K). In displacements as large as classical thermal motion's, the cubic forces are 24% of the harmonic ones. The strongest bonds set that figure, which says little of a loosely held atom. Over all the modes, most of which carry little heat, the phonons' widths are on average 9.1% of their frequencies, and would be 4.7% without four-phonon scattering. Four-phonon collisions make 26% of the scattering of those that carry the heat.", "Half of the heat is carried by phonons below 43 cm⁻¹, and nine tenths below 277, in a spectrum that reaches 719 and whose widest gap runs from 343 to 499. Half is carried by free paths of over 2.6 nm, in modes that hold 1.4% of the heat capacity. Half is carried by phonons that are faster than 1.7 km/s, and half by those that live longer than 1.5 ps. These medians follow whichever modes still carry the heat, so more scattering can raise them.", "By frequency, in steps of 100 cm⁻¹ from zero, the shares of the heat are 82, 4, 5, 2, 0 and 2%, with 4% above 600. By branch, counted from the lowest at each wavevector, the first 6 carry 24, 23, 23, 6, 3 and 2%, and the other 39 together 20%.", "These are the 8 modes with the largest shares of the heat on this mesh of 605 wavevectors, each with its number of equivalent wavevectors, its frequency, speed and lifetime, and their joint share: branch 3 at q = (1/11, 0, 0), ×2, 21 cm⁻¹, 3.4 km/s, 6.6 ps, 2.2%; branch 3 at q = (0, 0, 1/5), ×2, 24 cm⁻¹, 3.0 km/s, 5.6 ps, 1.8%; branch 1 at q = (0, 0, 1/5), ×2, 13 cm⁻¹, 2.1 km/s, 11 ps, 1.8%; branch 3 at q = (0, 1/11, 0), ×2, 21 cm⁻¹, 3.3 km/s, 5.5 ps, 1.7%; branch 1 at q = (1/11, 0, 0), ×2, 12 cm⁻¹, 1.9 km/s, 14 ps, 1.4%; branch 2 at q = (1/11, 0, 0), ×2, 12 cm⁻¹, 2.1 km/s, 8.9 ps, 1.1%; branch 2 at q = (0, 1/11, 0), ×2, 13 cm⁻¹, 2.0 km/s, 9.2 ps, 1.1%; branch 1 at q = (0, 1/11, 0), ×2, 12 cm⁻¹, 2.1 km/s, 8.2 ps, 1.1%. The modes nearest Γ also stand for the longer waves that the mesh misses, so their shares, and those of the lowest frequencies, depend on the mesh. The four-phonon rates are sampled at random, so the lifetime and share of a mode that is scattered mostly that way can be far off.", "It would be 40% higher without four-phonon scattering, the same with one isotope of each element, and 1% higher by relaxation times. Tunnelling between modes gives 46% of it, or 0.32 W/(m K), which is left out of the shares of the heat above. Our own correction for the longest sound waves, which phono3py's mesh samples poorly, gives 6% of the conductivity. In grains of 100 nm, whose walls scatter every phonon, it is 0.67 W/(m K), or 96% as much. Of the heat in those grains, tunnelling aside, half is carried below 45 cm⁻¹ and nine tenths below 286, and the lowest three branches carry 68%. Tunnelling isn't calculated again for the mean values without four-phonon scattering, with one isotope of each element and in grains, but is held at 0.32 W/(m K).", "By the fitted force constants, the lowest optical mode at Γ is 62 cm⁻¹, with 52% of its kinetic energy on Sb and 48% on F (11% on F5); and the lowest mode of the waves that double the cell, at q = (0, 0, 1/2), is 26 cm⁻¹, moving the atoms mostly along a, with 36% of its kinetic energy on F, 34% on Sb and 30% on Ba. Under 40 cm⁻¹ the fit can be off by tens of cm⁻¹, and can hide a weak instability.", "At 600 K its phonons are strongly damped. Heat then also shifts their frequencies, which is left out, and can change the value by a third or more.", "A separate calculation of its harmonic spectrum, by frozen waves, found no imaginary mode at its own wavevectors.", "The remaining notes are on the crystal's structure and ground state.", "The crystal's relaxation began in space group P1 with 15 atoms in the primitive cell, and ended within 0.03 Å of the higher symmetry of space group P-1."]}, "run_times": {"this_property": ["Drawing of randomly displaced supercells: 3 s on 4 vCPUs (Intel Xeon).", "r²SCAN+rVV10 single point, 138 runs: from 6 s (75 atoms, 4 k-points) to 24 s (75 atoms, 2×2×2 k-mesh) on 16 vCPUs (AMD EPYC), summing to 26 min.", "r²SCAN+rVV10 single point, 8 runs (45 atoms, 6 k-points): 10 to 18 s each on 4 vCPUs (AMD EPYC), summing to 1.9 min.", "r²SCAN DFPT permittivity and Born charges with their ground state (15 atoms, 48 k-points, further k-points of its own for the field's response): 10 s on 16 vCPUs (AMD EPYC).", "phono3py and FourPhonon, phonon Boltzmann transport with three-phonon scattering and randomly sampled four-phonon processes, after a fit of force constants to given forces (15 atoms, 605 three-phonon q-points): 8.7 min on 16 vCPUs (AMD EPYC).", "Together these used 9.5 vCPU-hours."]}}